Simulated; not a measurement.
{"formula": "Y2Zn5Ga", "space_group": "Cmcm", "property": "optical response and colour of a metal", "method": {"name": "r²SCAN", "program": "dft", "known_error": "In our tests on 21 metals, its reflectance near 633 nm missed the measured one by 4 percentage points in the median, but by 19 to 28 in copper, TiN and AuAl₂, and in an earlier test by 38 in VN."}, "notes": ["The spectrum is that of independent particles, without local fields or spin–orbit coupling. The free electrons' damping isn't calculated, but taken as 0.1 eV. The transitions between bands are smeared by 0.1 eV, and their lifetimes, which would smooth peaks and dips, are left out.", "A reflectance is a flat surface's at normal incidence, and the colour is that of its mirror reflection in daylight. They and ε are means over polarisations. The film is free-standing and has that mean ε, and the sunlight is AM1.5G. The sphere is far smaller than the wavelength, and a value for a range is a mean over photon energy.", "The lowest plasmon is taken as the first energy at which ε₁ rises through zero with an ε₂ under 2, or under 5 if that zero is sharp. The strongest peak of energy loss can lie far higher. Over 8 eV ε₁ often grazes zero, so the plasmon can be many eV wide, and another zero could have counted. Its energy hasn't been tested against measurement."], "structure": {"cell": {"a": 4.281, "b": 15.768, "c": 8.767}, "sites": [["Y", "4a", 0, 0, 0], ["Y", "4c", 0, 0.1998, 0.25], ["Zn", "4c", 0, 0.399, 0.25], ["Zn", "8f", 0, 0.1875, 0.6074], ["Zn", "8f", 0, 0.351, 0.5215], ["Ga", "4c", 0, 0.5545, 0.25]], "relaxed_in": "r²SCAN", "starting_structure": "a calculated one from the Alexandria database"}, "values": {"unscreened_plasma_energy_of_free_electrons_eV": 3.28, "least_unscreened_plasma_energy_over_polarisations_eV": 2.6, "polarisation_of_plasmon_and_onset": "along a", "lowest_plasmon_eV": 13.53, "interband_onset_eV": null, "reflectance_percent": {"450 nm": 48, "550 nm": 50, "633 nm": 59, "650 nm": 60}, "permittivity_at_633_nm": {"ε1": -7.6, "ε2": 17}, "interband_ε2": {"0.5 eV": 101, "0.75 eV": 54, "1 eV": 33, "1.25 eV": 28, "1.5 eV": 26, "2 eV": 15, "3 eV": 13, "5 eV": 7.9}, "plasmonic_quality_−ε1/ε2_at_633_nm": 0.45, "colour_CIELAB": {"L*": 77, "a*": 3, "b*": 3, "C*": 5}, "sunlight_absorbed_by_an_opaque_piece_percent": 40, "daylight_through_a_10_nm_film_percent": 31, "width_of_hyperbolic_range_eV": 0.0, "absorption_of_a_small_sphere_in_water_um2_per_um3": {"400 to 700 nm": 18, "700 to 1350 nm": 5.3}, "mean_interband_ε2_from_800_to_2500_nm": 43}, "ground_state": {"method": "r²SCAN", "program": "dft", "energy_above_hull_meV_per_atom": 9, "magnetic_order": "none"}, "notes_on_the_results": {"notes": ["The free electrons' plasma energy is 3.28 eV (3.8 along a, 2.6 along b and 3.3 along c). The plasmon is given for light polarised along a, where the crystal conducts best. That polarisation's ε₁ first rises through zero at 2.07 eV, but with an ε₂ of 12 that is too damped to count as a plasmon. The lowest zero that is sharp, or has little loss, is the plasmon at 13.53 eV.", "For light polarised along a, the ε₂ of the transitions between bands is already over 1 at 0.3 eV, the lowest energy that is looked at, so no onset is given. A clear window, in which it stays under 1 just above the plasmon, is looked for only where the plasmon lies under 5 eV.", "At 633 nm, by axis, ε is −3.0 + 13i along a, −15 + 26i along b and −4.6 + 11i along c. Depending on the polarisation, it reflects 52% along a, 70% along b and 54% along c, a contrast of 19 points by the unrounded values.", "The absorption of a small sphere of it in water has no strong, clear peak between 0.5 and 5 eV, but rises to 66 μm² per μm³ by 5 eV. The sphere's plasmon needs ε₁ near −3.5 and a small ε₂.", "From 2.08 eV to 3.88 eV, ε₁ is negative for one polarisation and positive for another, and that is the widest of several such stretches. But to count as hyperbolic it has to be larger in size than ε₂ in both, and no such range is 0.05 eV wide. Within that stretch it comes nearest at 2.40 eV, where ε is 2.7 + 13i along a, −7.5 + 14i along b and 1.7 + 13i along c."]}, "run_times": {"this_property": ["r²SCAN single point with independent-particle optics (16 atoms, 240 k-points, 60-point k-mesh for the optics, 204 bands, k·p interpolation between the k-points): 42 s on 16 vCPUs (AMD EPYC)."]}}